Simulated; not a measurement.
{"formula": "CsVMoF6", "space_group": "Imma", "property": "magnetic ordering temperature, exchange couplings and magnons", "method": {"name": "r²SCAN+U (U = 1 eV on V and 2.7 eV on Mo) fit to collinear orders' energies, with a classical Monte Carlo", "program": "The DFT code and UppASD 6.0.2", "known_error": "On oxides and fluorides with a U it was mostly too low, and came within a quarter of the measured ordering temperature for 7 of 9 in our first test but only 1 of 11 in a second, where it gave 0.1 to 2 times the measured one, and it was far too high for a ferromagnetic iodide."}, "notes": ["These values belong to the calculated collinear order, which may well not be the real one, and another order would have others.", "The couplings are from the energies of collinear orders, with the relaxed crystal held. 14 runs were made, in cells of up to 36 atoms. The k-meshes have 18 to 27 points.", "The Curie–Weiss temperature is much rougher than an ordering temperature, and can have the wrong sign where couplings compete.", "A coupling's neighbours are the number of such pairs that an atom of its first site has, on average.", "With the same couplings, quantum spins S would have mean-field and Curie–Weiss temperatures (S + 1)/S times as large as these classical ones.", "With a U the couplings and magnons may still be too strong. Classical spins order too low, which can hide that in the temperature.", "The remaining notes are on the crystal's structure and ground state.", "The gap in r²SCAN+U may be too narrow, but a U on Mo or W can also open a gap in a crystal that is really a metal.", "r²SCAN+U can choose the wrong magnetic order, or give one to a crystal that really has none."], "caution": "The crystal's structure or ground state is in some doubt; see the notes after the results.", "values": {"curie_temperature_K": 1.9, "mean_field_temperature_K": 2.8, "curie_weiss_temperature_K": 2.8, "model_keeps_the_order": true, "magnon_bandwidth_meV": 0.86, "spin_wave_stiffness_meV_Å2": 1.5, "exchange_stiffness_pJ_per_m": 0.02, "mean_spins_with_what_they_induce_μB": {"V": 3.0, "Mo": 3.0}, "chief_couplings": [{"pair": "V–V", "distance_Å": 3.8, "neighbours": 2, "J_meV": 0.17}, {"pair": "V–V", "distance_Å": 6.59, "neighbours": 4, "J_meV": 0.02}, {"pair": "V–Mo", "distance_Å": 3.8, "neighbours": 4, "J_meV": 0.02}, {"pair": "V–Mo", "distance_Å": 6.61, "neighbours": 4, "J_meV": 0.04}, {"pair": "Mo–Mo", "distance_Å": 3.82, "neighbours": 2, "J_meV": 0.26}]}, "structure": {"cell": {"a": 7.591, "b": 7.647, "c": 10.742}, "sites": [["Cs", "4e", 0, 0.25, 0.6048], ["V", "4c", 0.25, 0.25, 0.25], ["Mo", "4a", 0, 0, 0], ["F", "4e", 0, 0.25, 0.3216], ["F", "4e", 0, 0.25, 0.9228], ["F", "16j", 0.2011, 0.0505, 0.1222]], "relaxed_in": "r²SCAN+U (U = 1 eV on V and 2.7 eV on Mo)", "starting_structure": "a calculated one from the Alexandria database"}, "ground_state": {"method": "r²SCAN+U", "program": "dft", "energy_above_hull_meV_per_atom": 18, "magnetic_order": "ferromagnetic", "kind_of_order_is_decided_in_this_method": false}, "notes_on_the_results": {"notes": ["They are fitted to E = −Σ J e·e over pairs of unit vectors, so a positive J favours parallel spins. There are 7 couplings, out to 6.6 Å, which take in those of longer bonds. Of the couplings, 2 are too small to tell from none, and taken as none. The fit misses the energies by 0.01 meV per spin, where those energies span 0.61 meV per spin.", "All of one atom's couplings add up to: V +0.67, Mo +0.76 meV.", "In the model this order is stable against every small turn, so no spiral, canting or other order lies lower.", "The magnons are from linear spin-wave theory without anisotropy. Their stiffness is the geometric mean of three principal values that run from 1.0 to 3.3 meV Å².", "The remaining notes are on the crystal's structure and ground state.", "The lowest calculated mixture of competing phases rests on the fitted energy of Mo, with which that metal's compounds are usually off by 0.1 eV for each of its atoms, and seldom by over 0.3. Alloys and other metal-rich compounds of Mo are left out in r²SCAN+U, and one of them might lower the mixture.", "The magnetic order is undecided, since the lowest states are too close to rank with confidence."]}, "run_times": {"this_property": ["r²SCAN+U single point, 10 runs (spin-polarised): from 9 s (18 atoms, 3×3×3 k-mesh) to 25 s (36 atoms, 18 k-points) on 16 vCPUs (Intel Xeon), summing to 3.1 min.", "r²SCAN+U single point, 4 runs (18 atoms, 3×3×3 k-mesh, spin-polarised): 21 to 29 s each on 4 vCPUs (Intel Xeon), summing to 98 s.", "UppASD, classical Heisenberg Monte Carlo temperature scan with the model's ground state and spin waves (4 spins and 24 couplings per cell, supercells of some thousands of spins): 16 s on 16 vCPUs (AMD EPYC).", "Together these used 60 vCPU-minutes."]}}